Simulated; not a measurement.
{"formula": "Ca5Pd4In", "space_group": "P4/mmm", "property": "electric field gradients and quadrupole couplings", "method": {"name": "r²SCAN", "program": "our DFT code", "known_error": "In our tests on 74 crystals, 83 quadrupole couplings of various elements lay typically 10% from the measured ones, and within 25% four times in five, though small ones can be far off."}, "notes": ["The gradients are for atoms at rest. Vzz is the tensor's principal value of largest size. A coupling is the size of eQVzz/h, for the isotope's tabulated quadrupole moment Q (Stone, IAEA, INDC(NDS)-0833, 2021). A site's number counts its element's sites in the structure's order.", "Spin–orbit coupling is left out, which can move the gradients at and beside In. In our tests it moved some heavy elements' by next to nothing, and Bi's in Bi₂Se₃ by over half."], "caution": "Some of these results are doubtful; see the notes after them.", "values": {"sites": {"Ca1": {"Vzz_1e21_V_per_m2": 1.05, "asymmetry": 0.0, "isotope": "43Ca", "quadrupole_coupling_size_MHz": 1.04, "highest_NQR_line_MHz": 0.222}, "Ca2": {"Vzz_1e21_V_per_m2": 1.24, "asymmetry": 0.0, "isotope": "43Ca", "quadrupole_coupling_size_MHz": 1.22, "highest_NQR_line_MHz": 0.262}, "Ca3": {"Vzz_1e21_V_per_m2": 0.39, "asymmetry": 0.0, "isotope": "43Ca", "quadrupole_coupling_size_MHz": 0.383, "highest_NQR_line_MHz": 0.082}, "Pd1": {"Vzz_1e21_V_per_m2": -2.47, "asymmetry": 0.0, "isotope": "105Pd", "quadrupole_coupling_size_MHz": 39.4, "highest_NQR_line_MHz": 11.8}, "Pd2": {"Vzz_1e21_V_per_m2": -3.24, "asymmetry": 0.0, "isotope": "105Pd", "quadrupole_coupling_size_MHz": 51.8, "highest_NQR_line_MHz": 15.5}, "In": {"Vzz_1e21_V_per_m2": -2.78, "asymmetry": 0.0, "Vzz_axis": "along c", "isotope": "115In", "quadrupole_coupling_size_MHz": 52.0, "highest_NQR_line_MHz": 8.66}}}, "structure": {"cell": {"a": 3.566, "c": 17.915}, "sites": [["Ca", "1a", 0, 0, 0], ["Ca", "2g", 0, 0, 0.1897], ["Ca", "2g", 0, 0, 0.3808], ["Pd", "2h", 0.5, 0.5, 0.0955], ["Pd", "2h", 0.5, 0.5, 0.2848], ["In", "1d", 0.5, 0.5, 0.5]], "relaxed_in": "r²SCAN", "starting_structure": "a calculated one from the Alexandria database"}, "ground_state": {"method": "r²SCAN", "program": "our DFT code", "energy_above_hull_meV_per_atom": 63, "magnetic_order": "none"}, "notes_on_the_results": {"notes": ["By Löwdin's projections, In's p orbital along the axis of Vzz holds 0.87 electrons, and the two across it 0.75 each on average. These counts move charge from anions to cations, so they compare only between sites with like neighbours, and to about 0.03 electron. In our tests an imbalance of under 0.2 electron followed the gradient poorly.", "The gradient at Pd1 and Pd2 is what is left of large parts that cancel. In our repeats of gradients over 0.3 × 10²¹ V/m² that passed our other checks, our DFT code's and VASP's sizes differed by over a quarter at 3 of 36 sites of Pd and 12 of 55 of Pt.", "At Ca1, Ca2, Ca3, Pd1 and Pd2, a coarser mesh of k-points may change the gradient by up to a quarter, or by 0.04 × 10²¹ V/m² where it is small."]}, "run_times": {"this_property": ["Our DFT code, r²SCAN single point with electric field gradients, 2 runs (10 atoms): 11 s (900 k-points) and 15 s (1,734 k-points) on 16 vCPUs (AMD EPYC).", "Our DFT code, r²SCAN single point (10 atoms, 392 k-points): 32 s on 4 vCPUs (AMD EPYC).", "Together these used 9.1 vCPU-minutes."]}}